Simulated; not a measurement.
{"formula": "V7Sb3O24", "space_group": "P1", "property": "electric field gradients and quadrupole couplings", "method": {"name": "r²SCAN+U (U = 1 eV on V)", "program": "dft", "known_error": "In our tests on 74 crystals, none a known magnet or with a U, 83 quadrupole couplings lay typically 10% from the measured ones, but small ones can be far off, and in four salts with nearly degenerate d orbitals Fe's Mössbauer splittings were mostly 1.6 to 3 times too large."}, "notes": ["The gradients are for atoms at rest. Vzz is the tensor's principal value of largest size. A coupling is the size of eQVzz/h, for the isotope's tabulated quadrupole moment Q (Stone, IAEA, INDC(NDS)-0833, 2021). A site's number counts its element's sites in the structure's order.", "Spin–orbit coupling is left out, which can move the gradients at and beside Sb. In our tests it moved some heavy elements' by next to nothing, and Bi's in Bi₂Se₃ by over half.", "The gradients are those of the magnetic state, whose order, uneven filling of the orbitals or slight distortion can give a site a gradient or an asymmetry that the structure's symmetry forbids. Where it makes a site's atoms differ, the largest is given. An NQR line leaves out the hyperfine field of that order, which would split it.", "The remaining notes are on the crystal's structure and ground state.", "In our tests on oxides, the gap in r²SCAN with a U missed measured ones by 0.5 eV on average, and was about as often too wide as too narrow.", "r²SCAN+U can choose the wrong magnetic order, or give one to a crystal that really has none.", "With a U, an order of the d orbitals can distort a crystal far more than it really does."], "caution": "Some of these results are doubtful; see the notes after them.", "values": {"sites": {"V1": {"Vzz_1e21_V_per_m2": 2.01, "asymmetry": 0.66, "isotope": "51V", "quadrupole_coupling_size_MHz": 2.53, "highest_NQR_line_MHz": 0.517}, "V2": {"Vzz_1e21_V_per_m2": -1.49, "asymmetry": 0.2, "isotope": "51V", "quadrupole_coupling_size_MHz": 1.88, "highest_NQR_line_MHz": 0.4}, "V3": {"Vzz_1e21_V_per_m2": 1.66, "asymmetry": 0.65, "isotope": "51V", "quadrupole_coupling_size_MHz": 2.09, "highest_NQR_line_MHz": 0.428}, "V4": {"Vzz_1e21_V_per_m2": -1.49, "asymmetry": 0.65, "isotope": "51V", "quadrupole_coupling_size_MHz": 1.87, "highest_NQR_line_MHz": 0.382}, "V5": {"Vzz_1e21_V_per_m2": 2.2, "asymmetry": 0.78, "isotope": "51V", "quadrupole_coupling_size_MHz": 2.77, "highest_NQR_line_MHz": 0.554}, "V6": {"Vzz_1e21_V_per_m2": -1.5, "asymmetry": 0.4, "isotope": "51V", "quadrupole_coupling_size_MHz": 1.88, "highest_NQR_line_MHz": 0.397}, "V7": {"Vzz_1e21_V_per_m2": -7.51, "asymmetry": 0.53, "isotope": "51V", "quadrupole_coupling_size_MHz": 9.44, "highest_NQR_line_MHz": 1.96}, "Sb1": {"Vzz_1e21_V_per_m2": -0.36, "asymmetry": 0.93, "Vzz_axis": "towards a neighbouring O", "isotope": "121Sb", "quadrupole_coupling_size_MHz": 4.77, "highest_NQR_line_MHz": 1.28}, "Sb2": {"Vzz_1e21_V_per_m2": -1.84, "asymmetry": 0.41, "Vzz_axis": "towards a neighbouring O", "isotope": "121Sb", "quadrupole_coupling_size_MHz": 24.2, "highest_NQR_line_MHz": 7.04}, "Sb3": {"Vzz_1e21_V_per_m2": -0.98, "asymmetry": 0.7, "Vzz_axis": "towards a neighbouring O", "isotope": "121Sb", "quadrupole_coupling_size_MHz": 12.8, "highest_NQR_line_MHz": 3.56}, "O1": {"Vzz_1e21_V_per_m2": 2.61, "asymmetry": 0.48, "isotope": "17O", "quadrupole_coupling_size_MHz": 1.61, "highest_NQR_line_MHz": 0.464}, "O2": {"Vzz_1e21_V_per_m2": 8.86, "asymmetry": 0.14, "isotope": "17O", "quadrupole_coupling_size_MHz": 5.49, "highest_NQR_line_MHz": 1.64}, "O3": {"Vzz_1e21_V_per_m2": 2.95, "asymmetry": 0.26, "isotope": "17O", "quadrupole_coupling_size_MHz": 1.83, "highest_NQR_line_MHz": 0.541}, "O4": {"Vzz_1e21_V_per_m2": 8.43, "asymmetry": 0.12, "isotope": "17O", "quadrupole_coupling_size_MHz": 5.22, "highest_NQR_line_MHz": 1.56}, "O5": {"Vzz_1e21_V_per_m2": 8.12, "asymmetry": 0.08, "isotope": "17O", "quadrupole_coupling_size_MHz": 5.03, "highest_NQR_line_MHz": 1.51}, "O6": {"Vzz_1e21_V_per_m2": 8.82, "asymmetry": 0.16, "isotope": "17O", "quadrupole_coupling_size_MHz": 5.46, "highest_NQR_line_MHz": 1.63}, "O7": {"Vzz_1e21_V_per_m2": 9.15, "asymmetry": 0.02, "isotope": "17O", "quadrupole_coupling_size_MHz": 5.66, "highest_NQR_line_MHz": 1.7}, "O8": {"Vzz_1e21_V_per_m2": 8.18, "asymmetry": 0.08, "isotope": "17O", "quadrupole_coupling_size_MHz": 5.06, "highest_NQR_line_MHz": 1.52}, "O9": {"Vzz_1e21_V_per_m2": 8.38, "asymmetry": 0.15, "isotope": "17O", "quadrupole_coupling_size_MHz": 5.19, "highest_NQR_line_MHz": 1.55}, "O10": {"Vzz_1e21_V_per_m2": 8.99, "asymmetry": 0.18, "isotope": "17O", "quadrupole_coupling_size_MHz": 5.56, "highest_NQR_line_MHz": 1.66}, "O11": {"Vzz_1e21_V_per_m2": 8.81, "asymmetry": 0.19, "isotope": "17O", "quadrupole_coupling_size_MHz": 5.45, "highest_NQR_line_MHz": 1.62}, "O12": {"Vzz_1e21_V_per_m2": 8.85, "asymmetry": 0.01, "isotope": "17O", "quadrupole_coupling_size_MHz": 5.48, "highest_NQR_line_MHz": 1.64}, "O13": {"Vzz_1e21_V_per_m2": 8.23, "asymmetry": 0.27, "isotope": "17O", "quadrupole_coupling_size_MHz": 5.1, "highest_NQR_line_MHz": 1.51}, "O14": {"Vzz_1e21_V_per_m2": 8.42, "asymmetry": 0.14, "isotope": "17O", "quadrupole_coupling_size_MHz": 5.21, "highest_NQR_line_MHz": 1.56}, "O15": {"Vzz_1e21_V_per_m2": 8.98, "asymmetry": 0.22, "isotope": "17O", "quadrupole_coupling_size_MHz": 5.56, "highest_NQR_line_MHz": 1.65}, "O16": {"Vzz_1e21_V_per_m2": 8.89, "asymmetry": 0.02, "isotope": "17O", "quadrupole_coupling_size_MHz": 5.5, "highest_NQR_line_MHz": 1.65}, "O17": {"Vzz_1e21_V_per_m2": 2.8, "asymmetry": 0.32, "isotope": "17O", "quadrupole_coupling_size_MHz": 1.73, "highest_NQR_line_MHz": 0.51}, "O18": {"Vzz_1e21_V_per_m2": 2.68, "asymmetry": 0.14, "isotope": "17O", "quadrupole_coupling_size_MHz": 1.66, "highest_NQR_line_MHz": 0.495}, "O19": {"Vzz_1e21_V_per_m2": 8.18, "asymmetry": 0.28, "isotope": "17O", "quadrupole_coupling_size_MHz": 5.07, "highest_NQR_line_MHz": 1.5}, "O20": {"Vzz_1e21_V_per_m2": 2.88, "asymmetry": 0.41, "isotope": "17O", "quadrupole_coupling_size_MHz": 1.78, "highest_NQR_line_MHz": 0.518}, "O21": {"Vzz_1e21_V_per_m2": 8.88, "asymmetry": 0.25, "isotope": "17O", "quadrupole_coupling_size_MHz": 5.5, "highest_NQR_line_MHz": 1.63}, "O22": {"Vzz_1e21_V_per_m2": 8.3, "asymmetry": 0.27, "isotope": "17O", "quadrupole_coupling_size_MHz": 5.14, "highest_NQR_line_MHz": 1.52}, "O23": {"Vzz_1e21_V_per_m2": 2.97, "asymmetry": 0.2, "isotope": "17O", "quadrupole_coupling_size_MHz": 1.84, "highest_NQR_line_MHz": 0.547}, "O24": {"Vzz_1e21_V_per_m2": 8.39, "asymmetry": 0.12, "isotope": "17O", "quadrupole_coupling_size_MHz": 5.19, "highest_NQR_line_MHz": 1.55}}}, "structure": {"cell": {"a": 8.894, "b": 8.896, "c": 9.32, "alpha": 61.58, "beta": 90, "gamma": 60.03}, "sites": [["V", "1a", 0, 0, 0], ["V", "1a", 0.0648, 0.4327, 0.4952], ["V", "1a", 0.2759, 0.4327, 0.0006], ["V", "1a", 0.5012, 0.7108, 0.4987], ["V", "1a", 0.5666, 0.7093, 0.0001], ["V", "1a", 0.7797, 0.9967, 0.4966], ["V", "1a", 0.8892, 0.4972, 0.823], ["Sb", "1a", 0.1735, 0.9327, 0.6699], ["Sb", "1a", 0.3852, 0.5041, 0.3125], ["Sb", "1a", 0.6765, 0.9245, 0.1826], ["O", "1a", 0.0234, 0.4229, 0.6701], ["O", "1a", 0.0377, 0.0123, 0.8153], ["O", "1a", 0.1171, 0.3966, 0.9686], ["O", "1a", 0.1344, 0.202, 0.5176], ["O", "1a", 0.2035, 0.8094, 0.1673], ["O", "1a", 0.2305, 0.6518, 0.8162], ["O", "1a", 0.2317, 0.4831, 0.4609], ["O", "1a", 0.2566, 0.4726, 0.1667], ["O", "1a", 0.2922, 0.8471, 0.521], ["O", "1a", 0.3975, 0.8481, 0.8112], ["O", "1a", 0.4908, 0.2252, 0.0446], ["O", "1a", 0.5147, 0.537, 0.4542], ["O", "1a", 0.5254, 0.8918, 0.3347], ["O", "1a", 0.5397, 0.5273, 0.1625], ["O", "1a", 0.5545, 0.8831, 0.0446], ["O", "1a", 0.5628, 0.201, 0.4546], ["O", "1a", 0.6659, 0.5812, 0.6777], ["O", "1a", 0.763, 0.5806, 0.9742], ["O", "1a", 0.7952, 0.9648, 0.3269], ["O", "1a", 0.8259, 0.7811, 0.6721], ["O", "1a", 0.8317, 0.9541, 0.0368], ["O", "1a", 0.8646, 0.6237, 0.3246], ["O", "1a", 0.9338, 0.2245, 0.9723], ["O", "1a", 0.9401, 0.0419, 0.5242]], "relaxed_in": "r²SCAN+U (U = 1 eV on V)", "starting_structure": "a guess, made by putting other elements into another crystal's structure, and relaxing or resizing it with learned potentials"}, "ground_state": {"method": "r²SCAN+U", "program": "dft", "energy_above_hull_meV_per_atom": 0, "magnetic_order": "ferromagnetic", "kind_of_order_is_decided_in_this_method": false}, "notes_on_the_results": {"notes": ["By Löwdin's projections, Sb1's p orbital along the axis of Vzz holds 0.56 electrons, and the two across it 0.56 each on average; Sb2's p orbital along the axis of Vzz holds 0.57 electrons, and the two across it 0.56 each on average; Sb3's p orbital along the axis of Vzz holds 0.56 electrons, and the two across it 0.56 each on average. These counts move charge from anions to cations, so they compare only between sites with like neighbours, and to about 0.03 electron. In our tests an imbalance of under 0.2 electron followed the gradient poorly.", "Where the asymmetry is near 1, Vzz's sign and axis say little.", "The remaining notes are on the crystal's structure and ground state.", "The crystal's structure is within 0.1 Å of space group R3.", "The crystal's relaxation began in space group R3 with 34 atoms in the primitive cell, and didn't keep that symmetry.", "The magnetic order is undecided, since the lowest states are too close to rank with confidence. The spins lie 8.9 Å or more apart and hardly couple, so they would be paramagnetic at all but the lowest temperatures.", "The gap depends on the order: in r²SCAN+U and on the same k-points, another state, with opposed spins and no net moment, has a gap that is 0.06 eV wider.", "The electrons with a U may settle in several states, and this is the lowest that a search found in this cell."]}, "run_times": {"this_property": ["r²SCAN+U single point with electric field gradients (34 atoms, 80 k-points, spin-polarised): 2.9 min on 16 vCPUs (AMD EPYC).", "r²SCAN+U single point (34 atoms, 80 k-points, spin-polarised): 3.3 min on 16 vCPUs (AMD EPYC).", "Together these used 98 vCPU-minutes."]}}